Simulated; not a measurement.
{"formula": "LaMgAuIn", "space_group": "F-43m", "property": "optical response and colour of a metal", "method": {"name": "r²SCAN", "program": "dft", "known_error": "In our tests on 21 metals, its reflectance near 633 nm missed the measured one by 4 percentage points in the median, but by 19 to 28 in copper, TiN and AuAl₂, and in an earlier test by 38 in VN."}, "notes": ["The spectrum is that of independent particles, without local fields or spin–orbit coupling. The free electrons' damping isn't calculated, but taken as 0.1 eV. The transitions between bands are smeared by 0.1 eV, and their lifetimes, which would smooth peaks and dips, are left out.", "A reflectance is a flat surface's at normal incidence, and the colour is that of its mirror reflection in daylight. They and ε are means over polarisations. The film is free-standing and has that mean ε, and the sunlight is AM1.5G. The sphere is far smaller than the wavelength, and a value for a range is a mean over photon energy. The dip is the lowest clear local minimum from 390 to 750 nm, and its place is only rough.", "r²SCAN puts the filled d bands of Au too high, so any transitions from them begin too low, in a true metal by some tenths of an eV. r²SCAN misplaces the f levels of La, so the transitions from or to them are unreliable.", "The lowest plasmon is taken as the first energy at which ε₁ rises through zero with an ε₂ under 2, or under 5 if that zero is sharp. The strongest peak of energy loss can lie far higher. Over 8 eV ε₁ often grazes zero, so the plasmon can be many eV wide, and another zero could have counted. Its energy hasn't been tested against measurement."], "structure": {"cell": {"a": 7.323}, "sites": [["La", "4a", 0, 0, 0], ["Mg", "4b", 0.5, 0.5, 0.5], ["Au", "4c", 0.25, 0.25, 0.25], ["In", "4d", 0.75, 0.75, 0.75]], "relaxed_in": "r²SCAN", "starting_structure": "a calculated one from the Alexandria database"}, "values": {"unscreened_plasma_energy_of_free_electrons_eV": 5.16, "lowest_plasmon_eV": 11.93, "interband_onset_eV": null, "reflectance_percent": {"450 nm": 49, "550 nm": 59, "633 nm": 67, "650 nm": 68}, "permittivity_at_633_nm": {"ε1": -11, "ε2": 15}, "dip_in_reflectance": {"wavelength_nm": 460, "reflectance_percent": 49}, "interband_ε2": {"0.5 eV": 14, "0.75 eV": 22, "1 eV": 35, "1.25 eV": 47, "1.5 eV": 31, "2 eV": 14, "3 eV": 12, "5 eV": 5.5}, "plasmonic_quality_−ε1/ε2_at_633_nm": 0.74, "colour_CIELAB": {"L*": 81, "a*": 3, "b*": 8, "C*": 9}, "sunlight_absorbed_by_an_opaque_piece_percent": 36, "daylight_through_a_10_nm_film_percent": 32, "absorption_of_a_small_sphere_in_water_um2_per_um3": {"400 to 700 nm": 21, "700 to 1350 nm": 3.8}, "mean_interband_ε2_from_800_to_2500_nm": 32}, "ground_state": {"method": "r²SCAN", "program": "dft", "energy_above_hull_meV_per_atom": 98, "magnetic_order": "none"}, "notes_on_the_results": {"notes": ["The mean ε₁ first rises through zero at 0.84 eV, but with an ε₂ of 29 that is too damped to count as a plasmon. The lowest zero that is sharp, or has little loss, is the plasmon at 11.93 eV.", "Up to 8 eV, the mean ε₂ of the transitions between bands has local peaks of 48 at 1.3 eV and 7.2 at 4.0 eV. It is already over 1 at 0.3 eV, the lowest energy that is looked at, so no onset is given. A clear window, in which it stays under 1 just above the plasmon, is looked for only where the plasmon lies under 5 eV.", "Between 0.5 and 5 eV, a small sphere of it in water absorbs with its most prominent peak at 3.51 eV, where its cross-section for each volume is 69 μm² per μm³ and ε is −2.8 + 5.3i. The sphere's plasmon needs ε₁ near −3.5 and a small ε₂."]}, "run_times": {"this_property": ["r²SCAN single point with independent-particle optics (4 atoms, 9×9×9 k-mesh, 67 bands, k·p interpolation between the k-points): 29 s on 4 vCPUs (AMD EPYC)."]}}